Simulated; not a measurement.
{"formula": "MnRu3Al2", "space_group": "Cmmm", "property": "Bader charges", "method": {"name": "r²SCAN, with Bader's analysis of the density", "program": "our DFT code", "known_error": "In our tests on over 100 crystals, our DFT code's and VASP's mean charges of an element differed by 0.01 e in the median, and by about 0.3 e at most, in perchlorates, where our DFT code's match a calculation with all the electrons."}, "notes": ["Sites are numbered by element in the order of the structure's list, and are given only where an element's atoms differ by 0.05 e or more.", "A Bader charge is not an oxidation state: in a salt it's usually smaller, and in an alloy it also counts how the atoms share the space.", "Our own script averages the atoms' charges, and gives any maximum of the density on a bond between two like atoms of a non-metal or metalloid to those atoms.", "Electrons between the atoms, as in an electride, count as an atom's unless the density has a maximum there.", "The remaining notes are on the crystal's structure and ground state.", "r²SCAN can give a metal moments that are too large, or that the real one lacks, and can choose the wrong order."], "caution": "The crystal's structure or ground state is in some doubt; see the notes after the results.", "values": {"mean_charges_e": {"Mn": 0.72, "Ru": -1.59, "Al": 2.03}, "charges_of_unlike_sites_e": {"Ru1": -1.43, "Ru2": -1.67}, "mean_basin_volumes_Å3": {"Mn": 9.8, "Ru": 19.9, "Al": 5.1}}, "structure": {"cell": {"a": 4.214, "b": 12.619, "c": 2.992}, "sites": [["Mn", "2a", 0, 0, 0], ["Ru", "2c", 0.5, 0, 0.5], ["Ru", "4j", 0, 0.1658, 0.5], ["Al", "4i", 0, 0.3357, 0]], "relaxed_in": "r²SCAN", "starting_structure": "a calculated one from the Alexandria database"}, "ground_state": {"method": "r²SCAN", "program": "our DFT code", "energy_above_hull_meV_per_atom": 20, "magnetic_order": "ferromagnetic", "kind_of_order_is_decided_in_this_method": false}, "notes_on_the_results": {"notes": ["The remaining notes are on the crystal's structure and ground state.", "The magnetic order is undecided, since the lowest states are too close to rank with confidence."]}, "run_times": {"this_property": ["Our DFT code, r²SCAN single point with Bader charges (6 atoms, 1,188 k-points, spin-polarised): 67 s on 4 vCPUs (AMD EPYC)."]}}